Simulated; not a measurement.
{"formula": "K2NpF6", "space_group": "Immm", "property": "effective masses", "method": {"name": "r²SCAN without spin–orbit coupling or phonons, as the bare bands' conductivity masses, averaged over each edge's carriers at 300 K", "program": "The DFT code and BoltzTraP2 26.3.1"}, "notes": ["A carrier's mass is the harmonic mean over directions.", "The distance to the next band is the least at one k-point, among the states within 0.1 eV of the edge.", "A density-of-states mass is that of one band with both spins which would hold as many carriers.", "The moments are held in their order, which a real crystal may have lost at 300 K. Another order, even of nearly the same energy, can halve or double a heavy mass.", "Values are capped at 50 mₑ. A heavier mass is only rough, and the interpolation's noise can make it far too light.", "In reality an actinide's 5f bands are much changed by spin–orbit coupling and by correlation, which are left out, so the figures for any edge that is made of them are only a rough guide.", "Coordinates of k are in the reciprocal axes of the conventional cell.", "The remaining notes are on the crystal's structure and ground state.", "A partly filled 5f shell has several states in r²SCAN, and a calculation can end in one that is up to 0.1 eV per atom above the lowest, with another gap and another ranking of the magnetic orders.", "The ground state's moments on neptunium are the spins alone, without the orbital moments that spin–orbit coupling brings. The real moments on neptunium, and their order, may be quite different, or they may vanish.", "r²SCAN puts the filled 5f levels of neptunium too high and the empty ones too low, so the real gap may be much wider than r²SCAN's, as it was by 1.5 to 2 eV in our tests of three dioxides.", "r²SCAN can choose the wrong magnetic order, or give one to a crystal that really has none."], "caution": "Some of these results are doubtful; see the notes after them.", "values": {"electron_mass_mₑ": "over 50", "electron_masses_by_direction_mₑ": {"along a": 24, "along b": "over 50", "along c": "over 50"}, "electron_density_of_states_mass_mₑ": 17, "effective_density_of_conduction_states_at_300_K_per_cm3": 1.8e+21, "conduction_bottom_at": "zone-boundary point k = (0.5, 0.5, 0)", "distance_to_the_next_conduction_band_of_its_spin_eV": 0.0, "distance_to_the_conduction_bottom_of_the_other_spin_eV": 0.85, "hole_mass_mₑ": 34, "hole_masses_by_direction_mₑ": {"along a": 12, "along b": "over 50", "along c": "over 50"}, "hole_density_of_states_mass_mₑ": 15, "effective_density_of_valence_states_at_300_K_per_cm3": 1.5e+21, "valence_top_at": "zone-boundary point k = (0.5, 0, 0.5)", "distance_to_the_next_valence_band_of_its_spin_eV": 0.04, "distance_to_the_valence_top_of_the_other_spin_eV": 2.89}, "structure": {"cell": {"a": 4.071, "b": 6.088, "c": 12.288}, "sites": [["K", "4i", 0, 0, 0.3322], ["Np", "2a", 0, 0, 0], ["F", "4h", 0, 0.2979, 0.5], ["F", "8l", 0, 0.223, 0.1409]], "relaxed_in": "r²SCAN", "starting_structure": "a calculated one, made by putting other elements into a structure from the Materials Project or the Crystallography Open Database and relaxing it with the learned potential PET-OMat"}, "ground_state": {"method": "r²SCAN", "program": "dft", "energy_above_hull_meV_per_atom": 0, "magnetic_order": "ferromagnetic", "kind_of_order_is_decided_in_this_method": false}, "notes_on_the_results": {"notes": ["Electrons, whose edge lies at the zone-boundary point k = (0.5, 0.5, 0): 23.8 mₑ along a, 74 along b and 3900 along c, with a harmonic mean of 54. Their density-of-states mass, that of one band with both spins which would hold as many carriers as all their valleys do, is 17.3 mₑ. At the edge's own wavevector, the next band of its spin lies 0.11 eV higher. Among the states within 0.1 eV of the edge, that vertical distance falls to zero. The other spin's edge lies about 0.85 eV higher.", "Holes, whose edge lies at the zone-boundary point k = (0.5, 0, 0.5): 12.2 mₑ along a, 190 along b and 1900 along c, with a harmonic mean of 34.2. Their density-of-states mass, that of one band with both spins which would hold as many carriers as all their valleys do, is 15.0 mₑ. At the edge's own wavevector, the next band of its spin lies 0.20 eV lower. Among the states within 0.1 eV of the edge, that vertical distance falls to about 0.04 eV. The other spin's edge lies about 2.89 eV lower.", "The gap of these bands, 1.57 eV, is well under HSE06's, 3.98, so their edges may be other states than the real ones, or have other shapes.", "The remaining notes are on the crystal's structure and ground state.", "The magnetic order is undecided, since the lowest states are too close to rank with confidence."], "on_the_method": {"known_error": "We have no test on magnets or on bands as narrow as its electrons' and holes', whose masses depend strongly on the functional, and whose real carriers often hop as small polarons."}}, "run_times": {"this_property": ["r²SCAN single point with band energies, 4 runs (9 atoms, 240 k-points, spin-polarised): from 8 s (bands at 65 k-points) to 62 s (bands at 320 k-points) on 16 vCPUs, summing to 92 s.", "r²SCAN single point with band energies (9 atoms, 240 k-points, bands at 1 k-point, spin-polarised): 48 s on 4 vCPUs (Intel Xeon).", "BoltzTraP2, band interpolation and Boltzmann transport (9 atoms, 6 bands, 65 irreducible k-points): 5 s on 4 vCPUs (AMD EPYC).", "Together these used 28 vCPU-minutes."]}}